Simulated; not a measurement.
{"formula": "Rb6Co3Cl14", "space_group": "P1", "property": "electric field gradients and quadrupole couplings", "method": {"name": "r²SCAN+U+rVV10 (U = 2.3 eV on Co)", "program": "dft", "known_error": "In our tests on 74 crystals, none a known magnet or with a U, 83 quadrupole couplings lay typically 10% from the measured ones, but small ones can be far off, and in four salts with nearly degenerate d orbitals Fe's Mössbauer splittings were mostly 1.6 to 3 times too large."}, "notes": ["The gradients are for atoms at rest. Vzz is the tensor's principal value of largest size. A coupling is the size of eQVzz/h, for the isotope's tabulated quadrupole moment Q (Stone, IAEA, INDC(NDS)-0833, 2021). A site's number counts its element's sites in the structure's order.", "The gradients are those of the magnetic state, whose order, uneven filling of the orbitals or slight distortion can give a site a gradient or an asymmetry that the structure's symmetry forbids. Where it makes a site's atoms differ, the largest is given. An NQR line leaves out the hyperfine field of that order, which would split it.", "The remaining notes are on the crystal's structure and ground state.", "In our tests on five chlorides and bromides, the gap in r²SCAN with a U was up to 1.5 eV too narrow.", "r²SCAN+U+rVV10 can choose the wrong magnetic order, or give one to a crystal that really has none.", "With a U, an order of the d orbitals can distort a crystal far more than it really does."], "caution": "Some of these results are doubtful; see the notes after them.", "structure": {"cell": {"a": 6.091, "b": 11.355, "c": 11.444, "alpha": 60.49, "beta": 89.45, "gamma": 89.57}, "sites": [["Rb", "1a", 0, 0, 0], ["Rb", "1a", 0.002, 0.484, 0.4109], ["Rb", "1a", 0.0118, 0.8932, 0.5122], ["Rb", "1a", 0.4586, 0.2648, 0.2721], ["Rb", "1a", 0.4619, 0.7576, 0.8718], ["Rb", "1a", 0.464, 0.3599, 0.7804], ["Co", "1a", 0.0294, 0.4606, 0.9767], ["Co", "1a", 0.5525, 0.7914, 0.3059], ["Co", "1a", 0.7221, 0.1262, 0.6412], ["Cl", "1a", 0.1417, 0.5973, 0.7593], ["Cl", "1a", 0.1434, 0.5444, 0.1113], ["Cl", "1a", 0.1469, 0.2428, 0.0551], ["Cl", "1a", 0.192, 0.7914, 0.301], ["Cl", "1a", 0.5023, 0.0531, 0.8446], ["Cl", "1a", 0.5021, 0.3254, 0.5167], ["Cl", "1a", 0.5034, 0.001, 0.5687], ["Cl", "1a", 0.6586, 0.459, 0.9781], ["Cl", "1a", 0.6613, 0.7133, 0.1762], ["Cl", "1a", 0.6621, 0.6658, 0.5123], ["Cl", "1a", 0.6685, 0.9954, 0.2408], ["Cl", "1a", 0.9414, 0.1969, 0.4394], ["Cl", "1a", 0.9418, 0.2527, 0.7115], ["Cl", "1a", 0.943, 0.9298, 0.7664]], "relaxed_in": "r²SCAN+U+rVV10 (U = 2.3 eV on Co)", "starting_structure": "a calculated one from the Alexandria database"}, "values": {"sites": {"Rb1": {"Vzz_1e21_V_per_m2": -3.35, "asymmetry": 0.77, "isotope": "87Rb", "quadrupole_coupling_size_MHz": 10.8, "highest_NQR_line_MHz": 5.91}, "Rb2": {"Vzz_1e21_V_per_m2": -3.6, "asymmetry": 0.86, "isotope": "87Rb", "quadrupole_coupling_size_MHz": 11.6, "highest_NQR_line_MHz": 6.49}, "Rb3": {"Vzz_1e21_V_per_m2": 3.49, "asymmetry": 0.94, "isotope": "87Rb", "quadrupole_coupling_size_MHz": 11.3, "highest_NQR_line_MHz": 6.41}, "Rb4": {"Vzz_1e21_V_per_m2": -4.76, "asymmetry": 0.12, "isotope": "87Rb", "quadrupole_coupling_size_MHz": 15.4, "highest_NQR_line_MHz": 7.7}, "Rb5": {"Vzz_1e21_V_per_m2": -5.11, "asymmetry": 0.13, "isotope": "87Rb", "quadrupole_coupling_size_MHz": 16.5, "highest_NQR_line_MHz": 8.27}, "Rb6": {"Vzz_1e21_V_per_m2": -5.03, "asymmetry": 0.09, "isotope": "87Rb", "quadrupole_coupling_size_MHz": 16.2, "highest_NQR_line_MHz": 8.13}, "Co1": {"Vzz_1e21_V_per_m2": -0.51, "asymmetry": 0.26, "isotope": "59Co", "quadrupole_coupling_size_MHz": 5.22, "highest_NQR_line_MHz": 1.11}, "Co2": {"Vzz_1e21_V_per_m2": 17.1, "asymmetry": 0.07, "isotope": "59Co", "quadrupole_coupling_size_MHz": 174, "highest_NQR_line_MHz": 37.2}, "Co3": {"Vzz_1e21_V_per_m2": 19.3, "asymmetry": 0.14, "isotope": "59Co", "quadrupole_coupling_size_MHz": 196, "highest_NQR_line_MHz": 42.0}, "Cl1": {"Vzz_1e21_V_per_m2": 8.8, "asymmetry": 0.14, "Vzz_axis": "towards a neighbouring Co", "isotope": "35Cl", "quadrupole_coupling_size_MHz": 17.4, "highest_NQR_line_MHz": 8.72}, "Cl2": {"Vzz_1e21_V_per_m2": 8.81, "asymmetry": 0.14, "Vzz_axis": "towards a neighbouring Co", "isotope": "35Cl", "quadrupole_coupling_size_MHz": 17.4, "highest_NQR_line_MHz": 8.73}, "Cl3": {"Vzz_1e21_V_per_m2": 8.88, "asymmetry": 0.14, "Vzz_axis": "towards a neighbouring Co", "isotope": "35Cl", "quadrupole_coupling_size_MHz": 17.5, "highest_NQR_line_MHz": 8.8}, "Cl4": {"Vzz_1e21_V_per_m2": 11.6, "asymmetry": 0.25, "Vzz_axis": "along a (towards a neighbouring Co)", "isotope": "35Cl", "quadrupole_coupling_size_MHz": 22.8, "highest_NQR_line_MHz": 11.5}, "Cl5": {"Vzz_1e21_V_per_m2": 12.4, "asymmetry": 0.09, "Vzz_axis": "towards a neighbouring Co", "isotope": "35Cl", "quadrupole_coupling_size_MHz": 24.6, "highest_NQR_line_MHz": 12.3}, "Cl6": {"Vzz_1e21_V_per_m2": 13.4, "asymmetry": 0.1, "Vzz_axis": "towards a neighbouring Co", "isotope": "35Cl", "quadrupole_coupling_size_MHz": 26.5, "highest_NQR_line_MHz": 13.3}, "Cl7": {"Vzz_1e21_V_per_m2": 13.6, "asymmetry": 0.14, "Vzz_axis": "towards a neighbouring Co", "isotope": "35Cl", "quadrupole_coupling_size_MHz": 26.8, "highest_NQR_line_MHz": 13.5}, "Cl8": {"Vzz_1e21_V_per_m2": 8.16, "asymmetry": 0.01, "Vzz_axis": "along a (towards a neighbouring Co)", "isotope": "35Cl", "quadrupole_coupling_size_MHz": 16.1, "highest_NQR_line_MHz": 8.06}, "Cl9": {"Vzz_1e21_V_per_m2": 11.2, "asymmetry": 0.25, "Vzz_axis": "towards a neighbouring Co", "isotope": "35Cl", "quadrupole_coupling_size_MHz": 22.2, "highest_NQR_line_MHz": 11.2}, "Cl10": {"Vzz_1e21_V_per_m2": 11.5, "asymmetry": 0.29, "Vzz_axis": "towards a neighbouring Co", "isotope": "35Cl", "quadrupole_coupling_size_MHz": 22.7, "highest_NQR_line_MHz": 11.5}, "Cl11": {"Vzz_1e21_V_per_m2": 11.3, "asymmetry": 0.28, "Vzz_axis": "towards a neighbouring Co", "isotope": "35Cl", "quadrupole_coupling_size_MHz": 22.4, "highest_NQR_line_MHz": 11.4}, "Cl12": {"Vzz_1e21_V_per_m2": 12.6, "asymmetry": 0.08, "Vzz_axis": "towards a neighbouring Co", "isotope": "35Cl", "quadrupole_coupling_size_MHz": 24.9, "highest_NQR_line_MHz": 12.5}, "Cl13": {"Vzz_1e21_V_per_m2": 13.8, "asymmetry": 0.1, "Vzz_axis": "towards a neighbouring Co", "isotope": "35Cl", "quadrupole_coupling_size_MHz": 27.2, "highest_NQR_line_MHz": 13.6}, "Cl14": {"Vzz_1e21_V_per_m2": 13.7, "asymmetry": 0.12, "Vzz_axis": "towards a neighbouring Co", "isotope": "35Cl", "quadrupole_coupling_size_MHz": 27.1, "highest_NQR_line_MHz": 13.6}}}, "ground_state": {"method": "r²SCAN+U+rVV10", "program": "dft", "energy_above_hull_meV_per_atom": 57, "magnetic_order": "ferrimagnetic", "kind_of_order_is_decided_in_this_method": false}, "notes_on_the_results": {"notes": ["By Löwdin's projections, Cl13's p orbital along the axis of Vzz holds 1.74 electrons, and the two across it 1.94 each on average; Cl14's p orbital along the axis of Vzz holds 1.74 electrons, and the two across it 1.94 each on average; Cl7's p orbital along the axis of Vzz holds 1.75 electrons, and the two across it 1.94 each on average. These counts move charge from anions to cations, so they compare only between sites with like neighbours, and to about 0.03 electron. In our tests such counts followed large changes of a gradient, but not always those of about 10%.", "Where the asymmetry is near 1, Vzz's sign and axis say little.", "The remaining notes are on the crystal's structure and ground state.", "The crystal's relaxation began in space group P3 with 23 atoms in the primitive cell, and didn't keep that symmetry.", "The magnetic order is undecided, since the lowest states are too close to rank with confidence.", "The electrons with a U may settle in several states, and this is the lowest that a search found in this cell."]}, "run_times": {"this_property": ["r²SCAN+U+rVV10 single point with electric field gradients (23 atoms, 96 k-points, spin-polarised): 8.6 min on 16 vCPUs (Intel Xeon).", "r²SCAN+U+rVV10 single point (23 atoms, 96 k-points, spin-polarised): 5.2 min on 16 vCPUs (Intel Xeon).", "Together these used 3.7 vCPU-hours."]}}